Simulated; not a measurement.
{"formula": "Nd3MnAlS7", "space_group": "P6_3", "property": "surface energy and band edges", "of": {"face": "(1 1 -2 0)", "termination": "Nd, with NdS2 at 0.70 Å beneath it as cut"}, "method": {"name": "r²SCAN on a slab, with HSE06 for the band edges that are marked so", "program": "our DFT code", "known_error": "Magnets with a gap are untested, and on ten faces of other crystals ionisation energies were on average 0.8 eV too low in r²SCAN and 0.4 eV off in HSE06, and up to 1.7 and 1.1 too low."}, "notes": ["The slab was started in the crystal's magnetic order, and no other was tried at the face.", "The band edges are the crystal's own, and leave out the face's states in the gap.", "The moments are sizes, for each element's outermost atoms, however deep those lie. Each is within a sphere whose radius is about 0.4 of its atom's shortest bond, so a change in that bond at the face changes the value by that alone.", "The cut isn't flat, but goes round some atoms.", "The slab's atoms weren't shaken in DFT, so any distortion that orders the orbitals at the face may have been missed. In our tests with a U on six faces whose ions have a choice of orbitals, shaking lowered two surface energies, by 12 and 23%.", "The band edges leave out the 4f levels of Nd, which may really lie in the gap and set the ionisation energy or the affinity.", "The slab is bare and stoichiometric. A learned potential (PET-OMat) chose its cut and starting positions, from which r²SCAN relaxed it, with its middle held. A reconstruction may have been missed.", "The remaining notes are on the crystal's structure and ground state.", "Nd is calculated as trivalent, with its 4f electrons held in the core, so their moment and levels are left out. Its PAW file is pslibrary's, regenerated with an added f projector that was set by agreement with VASP.", "r²SCAN can choose the wrong magnetic order, or give one to a crystal that really has none."], "caution": "The crystal's structure or ground state is in some doubt; see the notes after the results.", "structure": {"cell": {"a": 10.009, "c": 6.146}, "sites": [["Nd", "6c", 0.1466, 0.3774, 0], ["Mn", "2a", 0, 0, 0.3016], ["Al", "2b", "1/3", "2/3", 0.4213], ["S", "2b", "1/3", "2/3", 0.783], ["S", "6c", 0.0951, 0.2373, 0.565], ["S", "6c", 0.0981, 0.5776, 0.2735]], "relaxed_in": "r²SCAN", "starting_structure": "a calculated one from the Materials Project", "slab": {"atoms": 96, "thickness_A": 20.0, "surface_cell": {"a": 6.15, "b": 17.34, "gamma": 90.0}}}, "values": {"surface_energy_J_per_m2": 0.81, "ionisation_energy_eV": 3.99, "electron_affinity_eV": 2.07, "ionisation_energy_hse06_eV": 4.57, "electron_affinity_hse06_eV": 1.69, "gap_at_face_eV": 1.78, "filled_surface_states_above_valence_top_eV": 0.14, "tensile_surface_stress_averaged_over_directions_N_per_m": 0.2, "outer_atoms_move_out_from_slab_middle_A": {"Nd": -0.43}, "moment_within_spheres_of_topmost_atoms_μB": {"Mn": 4.18}, "their_moment_within_spheres_in_the_crystal_μB": {"Mn": 4.22}}, "ground_state": {"method": "r²SCAN", "program": "our DFT code", "energy_above_hull_meV_per_atom": 0, "magnetic_order_without_4f_moments": "antiferromagnetic"}, "notes_on_the_results": {"notes": ["The cut breaks 13.1 Nd–S (2.84 to 3.04 Å) bonds per nm², besides 1.9 Nd–S (3.68 Å) contacts, for the two new faces together.", "The remaining notes are on the crystal's structure and ground state.", "Without a U, the gap in r²SCAN of a compound with moments on an open d shell can be several times too narrow."]}, "run_times": {"this_property": ["The learned potential PET-OMat, first guess at the structure, which DFT may not use (24 atoms): 12 s on 4 vCPUs (AMD EPYC).", "The learned potential PET-OMat, screening and relaxations of candidate slabs, 6 runs: from 72 s (at most 96 atoms, 1 face) to 6.6 min (at most 96 atoms, 13 faces) on 16 vCPUs (AMD EPYC), summing to 16 min.", "Our DFT code, r²SCAN single point, 21 runs (spin-polarised): from 23 s (24 atoms, 28 k-points) to 24 min (96 atoms, 30 k-points, cell with vacuum) on 16 vCPUs (AMD EPYC), summing to 81 min.", "Our DFT code, r²SCAN single point, 3 runs (24 atoms, spin-polarised): from 22 s (16 k-points) to 47 s (24 k-points) on 4 vCPUs (AMD EPYC), summing to 1.7 min.", "Our DFT code, r²SCAN relaxation in a fixed cell, 6 runs (spin-polarised, cell with vacuum): from 53 s (48 atoms, 6 k-points, 6 steps) to 4.4 min (96 atoms, 6 k-points, 7 steps) on 16 vCPUs (AMD EPYC), summing to 15 min.", "Our DFT code, r²SCAN single point with band energies, 3 runs (spin-polarised, cell with vacuum): from 2.9 min (72 atoms, 8 k-points, bands at 17 k-points) to 6.6 min (96 atoms, 8 k-points, bands at 17 k-points) on 16 vCPUs (AMD EPYC), summing to 16 min.", "Our DFT code, r²SCAN single point with band energies (24 atoms, 16 k-points, bands at 1 k-point, spin-polarised): 21 s on 4 vCPUs (AMD EPYC).", "Our DFT code, HSE06 single point with band energies (24 atoms, 16 k-points, bands at 2 k-points, spin-polarised): 7.1 min on 16 vCPUs (AMD EPYC).", "Our DFT code, HSE06 single point (48 atoms, 4 k-points, spin-polarised, cell with vacuum): 47 min on 16 vCPUs (AMD EPYC).", "Our DFT code, HSE06 single point (72 atoms, 2 k-points, spin-polarised, cell with vacuum): 38 min on 32 vCPUs (AMD EPYC).", "Our DFT code, HSE06 single point, unfinished (72 atoms, 4 k-points, spin-polarised, cell with vacuum): 5.0 h on 32 vCPUs (AMD EPYC).", "Together these used 229 vCPU-hours.", "These runs were for 6 cuts of its faces together."]}}